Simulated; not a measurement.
{"series": "A molecule breaks one of a surface atom's bonds (the etchant: H₂O; the surface: Si(100)-(2×1), with one H on each dimer atom; the site: 1; the bond: to *SiH (a dimer bond); the atom's end groups: (OH); the atom's bonds to the solid: 3)", "what_changes": "the proton's relay", "about": "These values are gathered from the members' own records, and the series may have further members that aren't given here. A pair of members is compared in the methods that have both. The methods disagree on it if two put it in opposite orders, each by more than any stated margin, and it's otherwise too close to tell if one is within that margin. Signs are counted likewise. A percentage is null where the mean size is within the margin. Agreement between methods doesn't show that they're right.", "quantities": [{"quantity": "the barrier from the lowest earlier minimum on the surface to the saddle, in eV", "methods_and_checks": ["Plane-wave PAW DFT on slabs in the DFT code, with no zero-point terms. A learned potential proposed the structures, r²SCAN+rVV10 converged them, and any other method is a single point on those. Where 17 saddles from the same search were set against experiments, mostly for small molecules on silicon and metals, r²SCAN+rVV10's energy from the gas was off by 0.38 eV on average (70% of their mean size), and too low in 16. Against seven measured activation energies of eliminations from silanes, halodisilanes and germanes in the gas, r²SCAN+rVV10 with zero-point terms was off by 0.18 eV on average (8%), and missed our mark on the changes between like reactions (0.28 eV off, or about 100% of their mean size). On those molecules ωB97M-V (7%) and CCSD(T) (5%) met our marks. The highest step of one atom's removal didn't predict the measured activation energies of eight whole etches of Si and SiO₂, and missed our mark. Three of those, all by halogens or their atoms, had a stage for which no path to a stable product was found, and the other five were off by 0.8 eV on average (about 80%). RPBE has no dispersion term, so can put a state that dispersion binds, as it does a large adsorbed molecule, far too high. The methods' agreement is therefore also counted without it. A value “on a cluster” is a hybrid's on the slab, corrected to the named method on a cluster that is cut from it, and so isn't independent of that hybrid's."], "members": [{"member": "H₂O", "note": "Its own record lists a doubt.", "r²SCAN+rVV10": 1.27, "CCSD(T) on a cluster": 1.46, "HSE06-D3(BJ)": 1.29, "rev-vdW-DF2": 1.26, "RPBE": 1.72, "ωB97M-V": 1.35}, {"member": "NH₃", "note": "Only a part of the step has a saddle."}, {"member": "none", "note": "Its own record lists a doubt.", "r²SCAN+rVV10": 1.39, "CCSD(T) on a cluster": 1.49, "HSE06-D3(BJ)": 1.39, "rev-vdW-DF2": 1.34, "RPBE": 1.56, "ωB97M-V": 1.38}], "agreement": {"margin": 0.03, "all methods but CCSD(T) on a cluster and RPBE": {"on_each_member's_sign": {"agree": 2, "disagree": 0}, "on_each_pair's_order": {"agree": 0, "disagree": 0, "too_close_to_tell": 1}}, "all methods": {"on_each_member's_sign": {"agree": 2, "disagree": 0}, "on_each_pair's_order": {"agree": 0, "disagree": 1}}, "HSE06-D3(BJ) against r²SCAN+rVV10": {"on_each_member's_sign": {"agree": 2, "disagree": 0}, "on_each_pair's_order": {"agree": 1, "disagree": 0}, "mean_difference": 0.01, "mean_absolute_difference_as_percent_of_the_mean_size": 0.8, "mean_absolute_difference_in_changes_between_members_as_percent_of_their_mean_size": 16.7}, "rev-vdW-DF2 against r²SCAN+rVV10": {"on_each_member's_sign": {"agree": 2, "disagree": 0}, "on_each_pair's_order": {"agree": 1, "disagree": 0}, "mean_difference": -0.03, "mean_absolute_difference_as_percent_of_the_mean_size": 2.3, "mean_absolute_difference_in_changes_between_members_as_percent_of_their_mean_size": 33.3}, "ωB97M-V against r²SCAN+rVV10": {"on_each_member's_sign": {"agree": 2, "disagree": 0}, "on_each_pair's_order": {"agree": 0, "disagree": 0, "too_close_to_tell": 1}, "mean_difference": 0.035, "mean_absolute_difference_as_percent_of_the_mean_size": 3.4, "mean_absolute_difference_in_changes_between_members_as_percent_of_their_mean_size": 75.0}, "CCSD(T) on a cluster against r²SCAN+rVV10": {"on_each_member's_sign": {"agree": 2, "disagree": 0}, "on_each_pair's_order": {"agree": 0, "disagree": 0, "too_close_to_tell": 1}, "mean_difference": 0.145, "mean_absolute_difference_as_percent_of_the_mean_size": 10.9, "mean_absolute_difference_in_changes_between_members_as_percent_of_their_mean_size": 75.0}, "RPBE against r²SCAN+rVV10": {"on_each_member's_sign": {"agree": 2, "disagree": 0}, "on_each_pair's_order": {"agree": 0, "disagree": 1}, "mean_difference": 0.31, "mean_absolute_difference_as_percent_of_the_mean_size": 23.3, "mean_absolute_difference_in_changes_between_members_as_percent_of_their_mean_size": 233.3}}}, {"quantity": "the largest rise on the whole way from the reactants to the products, any desorption included, in eV", "methods_and_checks": ["Plane-wave PAW DFT on slabs in the DFT code, with no zero-point terms. A learned potential proposed the structures, r²SCAN+rVV10 converged them, and any other method is a single point on those. Where 17 saddles from the same search were set against experiments, mostly for small molecules on silicon and metals, r²SCAN+rVV10's energy from the gas was off by 0.38 eV on average (70% of their mean size), and too low in 16. Against seven measured activation energies of eliminations from silanes, halodisilanes and germanes in the gas, r²SCAN+rVV10 with zero-point terms was off by 0.18 eV on average (8%), and missed our mark on the changes between like reactions (0.28 eV off, or about 100% of their mean size). On those molecules ωB97M-V (7%) and CCSD(T) (5%) met our marks. The highest step of one atom's removal didn't predict the measured activation energies of eight whole etches of Si and SiO₂, and missed our mark. Three of those, all by halogens or their atoms, had a stage for which no path to a stable product was found, and the other five were off by 0.8 eV on average (about 80%). RPBE has no dispersion term, so can put a state that dispersion binds, as it does a large adsorbed molecule, far too high. The methods' agreement is therefore also counted without it. A value “on a cluster” is a hybrid's on the slab, corrected to the named method on a cluster that is cut from it, and so isn't independent of that hybrid's."], "members": [{"member": "H₂O", "note": "Its own record lists a doubt.", "r²SCAN+rVV10": 1.27, "CCSD(T) on a cluster": 1.46, "HSE06-D3(BJ)": 1.29, "rev-vdW-DF2": 1.26, "RPBE": 1.72, "ωB97M-V": 1.35}, {"member": "NH₃", "note": "Only a part of the step has a saddle."}, {"member": "none", "note": "Its own record lists a doubt.", "r²SCAN+rVV10": 1.39, "CCSD(T) on a cluster": 1.49, "HSE06-D3(BJ)": 1.39, "rev-vdW-DF2": 1.34, "RPBE": 1.56, "ωB97M-V": 1.38}], "agreement": {"margin": 0.03, "all methods but CCSD(T) on a cluster and RPBE": {"on_each_member's_sign": {"agree": 2, "disagree": 0}, "on_each_pair's_order": {"agree": 0, "disagree": 0, "too_close_to_tell": 1}}, "all methods": {"on_each_member's_sign": {"agree": 2, "disagree": 0}, "on_each_pair's_order": {"agree": 0, "disagree": 1}}, "HSE06-D3(BJ) against r²SCAN+rVV10": {"on_each_member's_sign": {"agree": 2, "disagree": 0}, "on_each_pair's_order": {"agree": 1, "disagree": 0}, "mean_difference": 0.01, "mean_absolute_difference_as_percent_of_the_mean_size": 0.8, "mean_absolute_difference_in_changes_between_members_as_percent_of_their_mean_size": 16.7}, "rev-vdW-DF2 against r²SCAN+rVV10": {"on_each_member's_sign": {"agree": 2, "disagree": 0}, "on_each_pair's_order": {"agree": 1, "disagree": 0}, "mean_difference": -0.03, "mean_absolute_difference_as_percent_of_the_mean_size": 2.3, "mean_absolute_difference_in_changes_between_members_as_percent_of_their_mean_size": 33.3}, "ωB97M-V against r²SCAN+rVV10": {"on_each_member's_sign": {"agree": 2, "disagree": 0}, "on_each_pair's_order": {"agree": 0, "disagree": 0, "too_close_to_tell": 1}, "mean_difference": 0.035, "mean_absolute_difference_as_percent_of_the_mean_size": 3.4, "mean_absolute_difference_in_changes_between_members_as_percent_of_their_mean_size": 75.0}, "CCSD(T) on a cluster against r²SCAN+rVV10": {"on_each_member's_sign": {"agree": 2, "disagree": 0}, "on_each_pair's_order": {"agree": 0, "disagree": 0, "too_close_to_tell": 1}, "mean_difference": 0.145, "mean_absolute_difference_as_percent_of_the_mean_size": 10.9, "mean_absolute_difference_in_changes_between_members_as_percent_of_their_mean_size": 75.0}, "RPBE against r²SCAN+rVV10": {"on_each_member's_sign": {"agree": 2, "disagree": 0}, "on_each_pair's_order": {"agree": 0, "disagree": 1}, "mean_difference": 0.31, "mean_absolute_difference_as_percent_of_the_mean_size": 23.3, "mean_absolute_difference_in_changes_between_members_as_percent_of_their_mean_size": 233.3}}}, {"quantity": "the saddle's energy from the gas, in eV", "methods_and_checks": ["Plane-wave PAW DFT on slabs in the DFT code, with no zero-point terms. A learned potential proposed the structures, r²SCAN+rVV10 converged them, and any other method is a single point on those. Where 17 saddles from the same search were set against experiments, mostly for small molecules on silicon and metals, r²SCAN+rVV10's energy from the gas was off by 0.38 eV on average (70% of their mean size), and too low in 16. Against seven measured activation energies of eliminations from silanes, halodisilanes and germanes in the gas, r²SCAN+rVV10 with zero-point terms was off by 0.18 eV on average (8%), and missed our mark on the changes between like reactions (0.28 eV off, or about 100% of their mean size). On those molecules ωB97M-V (7%) and CCSD(T) (5%) met our marks. The highest step of one atom's removal didn't predict the measured activation energies of eight whole etches of Si and SiO₂, and missed our mark. Three of those, all by halogens or their atoms, had a stage for which no path to a stable product was found, and the other five were off by 0.8 eV on average (about 80%). RPBE has no dispersion term, so can put a state that dispersion binds, as it does a large adsorbed molecule, far too high. The methods' agreement is therefore also counted without it. A value “on a cluster” is a hybrid's on the slab, corrected to the named method on a cluster that is cut from it, and so isn't independent of that hybrid's."], "members": [{"member": "H₂O", "note": "Its own record lists a doubt.", "r²SCAN+rVV10": 0.36, "CCSD(T) on a cluster": 0.66, "HSE06-D3(BJ)": 0.45, "rev-vdW-DF2": 0.43, "RPBE": 1.37, "ωB97M-V": 0.52}, {"member": "NH₃", "note": "Only a part of the step has a saddle."}, {"member": "none", "note": "Its own record lists a doubt.", "r²SCAN+rVV10": 0.89, "CCSD(T) on a cluster": 1.04, "HSE06-D3(BJ)": 0.92, "rev-vdW-DF2": 0.88, "RPBE": 1.42, "ωB97M-V": 0.92}], "agreement": {"margin": 0.03, "all methods but CCSD(T) on a cluster and RPBE": {"on_each_member's_sign": {"agree": 2, "disagree": 0}, "on_each_pair's_order": {"agree": 1, "disagree": 0}}, "all methods": {"on_each_member's_sign": {"agree": 2, "disagree": 0}, "on_each_pair's_order": {"agree": 1, "disagree": 0}}, "HSE06-D3(BJ) against r²SCAN+rVV10": {"on_each_member's_sign": {"agree": 2, "disagree": 0}, "on_each_pair's_order": {"agree": 1, "disagree": 0}, "mean_difference": 0.06, "mean_absolute_difference_as_percent_of_the_mean_size": 9.6, "mean_absolute_difference_in_changes_between_members_as_percent_of_their_mean_size": 11.3}, "rev-vdW-DF2 against r²SCAN+rVV10": {"on_each_member's_sign": {"agree": 2, "disagree": 0}, "on_each_pair's_order": {"agree": 1, "disagree": 0}, "mean_difference": 0.03, "mean_absolute_difference_as_percent_of_the_mean_size": 6.4, "mean_absolute_difference_in_changes_between_members_as_percent_of_their_mean_size": 15.1}, "ωB97M-V against r²SCAN+rVV10": {"on_each_member's_sign": {"agree": 2, "disagree": 0}, "on_each_pair's_order": {"agree": 1, "disagree": 0}, "mean_difference": 0.095, "mean_absolute_difference_as_percent_of_the_mean_size": 15.2, "mean_absolute_difference_in_changes_between_members_as_percent_of_their_mean_size": 24.5}, "CCSD(T) on a cluster against r²SCAN+rVV10": {"on_each_member's_sign": {"agree": 2, "disagree": 0}, "on_each_pair's_order": {"agree": 1, "disagree": 0}, "mean_difference": 0.225, "mean_absolute_difference_as_percent_of_the_mean_size": 36.0, "mean_absolute_difference_in_changes_between_members_as_percent_of_their_mean_size": 28.3}, "RPBE against r²SCAN+rVV10": {"on_each_member's_sign": {"agree": 2, "disagree": 0}, "on_each_pair's_order": {"agree": 1, "disagree": 0}, "mean_difference": 0.77, "mean_absolute_difference_as_percent_of_the_mean_size": 123.2, "mean_absolute_difference_in_changes_between_members_as_percent_of_their_mean_size": 90.6}}}, {"quantity": "the adsorption energy, in eV", "methods_and_checks": ["Plane-wave PAW DFT on slabs in the DFT code, with no zero-point terms. A learned potential proposed the structures, r²SCAN+rVV10 converged them, and any other method is a single point on those. Where 17 saddles from the same search were set against experiments, mostly for small molecules on silicon and metals, r²SCAN+rVV10's energy from the gas was off by 0.38 eV on average (70% of their mean size), and too low in 16. Against seven measured activation energies of eliminations from silanes, halodisilanes and germanes in the gas, r²SCAN+rVV10 with zero-point terms was off by 0.18 eV on average (8%), and missed our mark on the changes between like reactions (0.28 eV off, or about 100% of their mean size). On those molecules ωB97M-V (7%) and CCSD(T) (5%) met our marks. The highest step of one atom's removal didn't predict the measured activation energies of eight whole etches of Si and SiO₂, and missed our mark. Three of those, all by halogens or their atoms, had a stage for which no path to a stable product was found, and the other five were off by 0.8 eV on average (about 80%). RPBE has no dispersion term, so can put a state that dispersion binds, as it does a large adsorbed molecule, far too high. The methods' agreement is therefore also counted without it. A value “on a cluster” is a hybrid's on the slab, corrected to the named method on a cluster that is cut from it, and so isn't independent of that hybrid's."], "members": [{"member": "H₂O", "note": "Its own record lists a doubt.", "r²SCAN+rVV10": -0.91, "CCSD(T) on a cluster": -0.8, "HSE06-D3(BJ)": -0.84, "RPBE": -0.36}, {"member": "NH₃", "note": "Its own record lists a doubt.", "r²SCAN+rVV10": -1.07, "CCSD(T) on a cluster": -0.99, "HSE06-D3(BJ)": -1.03, "rev-vdW-DF2": -1.01, "RPBE": -0.27, "ωB97M-V": -1.0}, {"member": "none", "note": "Its own record lists a doubt.", "r²SCAN+rVV10": -0.5, "CCSD(T) on a cluster": -0.45, "HSE06-D3(BJ)": -0.48, "rev-vdW-DF2": -0.45, "RPBE": -0.13, "ωB97M-V": -0.46}]}, {"quantity": "the reaction energy, in eV", "methods_and_checks": ["Plane-wave PAW DFT on slabs in the DFT code, with no zero-point terms. A learned potential proposed the structures, r²SCAN+rVV10 converged them, and any other method is a single point on those. Where 17 saddles from the same search were set against experiments, mostly for small molecules on silicon and metals, r²SCAN+rVV10's energy from the gas was off by 0.38 eV on average (70% of their mean size), and too low in 16. Against seven measured activation energies of eliminations from silanes, halodisilanes and germanes in the gas, r²SCAN+rVV10 with zero-point terms was off by 0.18 eV on average (8%), and missed our mark on the changes between like reactions (0.28 eV off, or about 100% of their mean size). On those molecules ωB97M-V (7%) and CCSD(T) (5%) met our marks. The highest step of one atom's removal didn't predict the measured activation energies of eight whole etches of Si and SiO₂, and missed our mark. Three of those, all by halogens or their atoms, had a stage for which no path to a stable product was found, and the other five were off by 0.8 eV on average (about 80%). RPBE has no dispersion term, so can put a state that dispersion binds, as it does a large adsorbed molecule, far too high. The methods' agreement is therefore also counted without it. A value “on a cluster” is a hybrid's on the slab, corrected to the named method on a cluster that is cut from it, and so isn't independent of that hybrid's. A relay comes back unchanged, so it can't change this energy. Any differences here only show which forms of the surface and the product each case's search found."], "members": [{"member": "H₂O", "note": "Its own record lists a doubt.", "r²SCAN+rVV10": -1.1, "CCSD(T) on a cluster": -1.09, "HSE06-D3(BJ)": -0.95, "rev-vdW-DF2": -0.97, "RPBE": -0.38, "ωB97M-V": -1.16}, {"member": "NH₃", "note": "Its own record lists a doubt.", "r²SCAN+rVV10": -1.12, "CCSD(T) on a cluster": -1.16, "HSE06-D3(BJ)": -0.98, "rev-vdW-DF2": -0.99, "RPBE": -0.39, "ωB97M-V": -1.23}, {"member": "none", "note": "Its own record lists a doubt.", "r²SCAN+rVV10": -1.12, "CCSD(T) on a cluster": -1.16, "HSE06-D3(BJ)": -0.98, "rev-vdW-DF2": -0.99, "RPBE": -0.39, "ωB97M-V": -1.23}], "agreement": {"margin": 0.03, "all methods but CCSD(T) on a cluster and RPBE": {"on_each_member's_sign": {"agree": 3, "disagree": 0}, "on_each_pair's_order": {"agree": 0, "disagree": 0, "too_close_to_tell": 3}}, "all methods": {"on_each_member's_sign": {"agree": 3, "disagree": 0}, "on_each_pair's_order": {"agree": 0, "disagree": 0, "too_close_to_tell": 3}}, "HSE06-D3(BJ) against r²SCAN+rVV10": {"on_each_member's_sign": {"agree": 3, "disagree": 0}, "on_each_pair's_order": {"agree": 0, "disagree": 0, "too_close_to_tell": 3}, "mean_difference": 0.143, "mean_absolute_difference_as_percent_of_the_mean_size": 12.9, "mean_absolute_difference_in_changes_between_members_as_percent_of_their_mean_size": null}, "rev-vdW-DF2 against r²SCAN+rVV10": {"on_each_member's_sign": {"agree": 3, "disagree": 0}, "on_each_pair's_order": {"agree": 0, "disagree": 0, "too_close_to_tell": 3}, "mean_difference": 0.13, "mean_absolute_difference_as_percent_of_the_mean_size": 11.7, "mean_absolute_difference_in_changes_between_members_as_percent_of_their_mean_size": null}, "ωB97M-V against r²SCAN+rVV10": {"on_each_member's_sign": {"agree": 3, "disagree": 0}, "on_each_pair's_order": {"agree": 0, "disagree": 0, "too_close_to_tell": 3}, "mean_difference": -0.0933, "mean_absolute_difference_as_percent_of_the_mean_size": 8.4, "mean_absolute_difference_in_changes_between_members_as_percent_of_their_mean_size": null}, "CCSD(T) on a cluster against r²SCAN+rVV10": {"on_each_member's_sign": {"agree": 3, "disagree": 0}, "on_each_pair's_order": {"agree": 0, "disagree": 0, "too_close_to_tell": 3}, "mean_difference": -0.0233, "mean_absolute_difference_as_percent_of_the_mean_size": 2.7, "mean_absolute_difference_in_changes_between_members_as_percent_of_their_mean_size": null}, "RPBE against r²SCAN+rVV10": {"on_each_member's_sign": {"agree": 3, "disagree": 0}, "on_each_pair's_order": {"agree": 0, "disagree": 0, "too_close_to_tell": 3}, "mean_difference": 0.727, "mean_absolute_difference_as_percent_of_the_mean_size": 65.3, "mean_absolute_difference_in_changes_between_members_as_percent_of_their_mean_size": null}}}]}